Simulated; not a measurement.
{"material": "amorphous SiO₂/largely crystalline HfO₂ with an oxide layer of 75% Yb and 25% Be", "family": "dipole layers between amorphous silica and largely crystalline hafnia", "design": {"dopant": "Be", "codopant": "Yb", "share": 75}, "added_cations_1e14_per_cm2": {"Be": 1.81, "Yb": 5.44}, "method": "Learned potentials made this structure. NEP89 quenched the two films, and PET-MAD relaxed them, and then, with every mass set to 25 u, melted the middle of the stack at 5000 K, held it at 3200 K for 4.5 ps, cooled it to 1400 K in 9 ps and then to 100 K, and relaxed it. r²SCAN in VASP at 420 eV (PAW, Γ point, dipole correction) then relaxed it for up to 12 steps, towards 0.12 eV/Å. Atoms tagged 0 stayed where the potentials put them, and those tagged 2 moved as one body. A threshold shift is the vacuum step of a blank, which is the same stack with a layer of HfO₂, less this stack's. The learned potential is poor for open 4f shells, so it melted Lu in place of Yb, and only the DFT relaxation tells the two apart. There Yb is trivalent, with its 4f electrons held in the core, so their levels are left out of the gap. Our DFT code has no PAW file of Eu, Gd or Yb with 4f in the core, so VASP calculated these cells. The undoped ones are our DFT code's.", "check_against_measurements": "This method missed its check: for six elements, differences between mean shifts were 0.32 V off, where 0.25 was allowed and predicting no change gives 0.44. That supports a large change's direction, and not its size. The other quantities are unchecked. No measured shift was compared for Be. No measured shift was compared for Yb.", "limits": "There is no silicon channel, gate metal or fixed charge, and the layer was put at the interface by hand. The potentials have no explicit long-range electrostatics. PET-MAD's energies favour large dipoles more than r²SCAN's do, so it probably exaggerates differences between layers. The slab's free faces can set its gap. The melt's height is fixed by an assumed volume for each oxide, which the added thickness mostly repeats.", "note": "This is one small glass. Its step scatters from glass to glass by 0.6 to 1.2 V, depending on the layer, so only the mean of many is a prediction. A state's shares are of its weight inside VASP's PAW spheres, and another division would give other shares.", "zero_of_the_shifts": "The blank only adds HfO₂ to HfO₂, which should shift nothing, yet its vacuum step lies 0.26 ± 0.05 V from that of the stack with no layer, for an unknown cause. So the zero of these shifts is unsure by about that much, and those from the blank were mostly more negative than the measured ones.", "threshold_shift_of_all_cells_V": {"mean": -0.31, "standard_error": 0.082, "cells": 125, "mean_from_the_stack_with_no_layer": -0.051}, "r2SCAN": {"vacuum_step_hafnia_less_silica_eV": -1.138, "slab_gap_eV": 3.892, "highest_filled_state_shares": {"O": 0.92, "Si": 0.0, "Hf": 0.03, "Yb": 0.05, "Be": 0.0}, "lowest_empty_state_shares": {"O": 0.13, "Si": 0.0, "Hf": 0.86, "Yb": 0.01, "Be": 0.0}, "threshold_shift_V": -0.865, "largest_force_left_eV_per_angstrom": 0.067, "dopants": {"Be": {"effective_coordination_number": 2.97, "oxygen_bond_angstrom": 1.557, "share_of_its_oxygens_on_Si": 0.17, "share_of_its_oxygens_on_Hf": 0.67}, "Yb": {"effective_coordination_number": 5.35, "oxygen_bond_angstrom": 2.204, "share_of_its_oxygens_on_Si": 0.28, "share_of_its_oxygens_on_Hf": 0.88}}, "Si_O_Si_bridges": 43, "oxygens_on_one_Si": 10, "O_O_bonds": 0}, "structure_from_the_learned_potentials": {"cell_angstrom": [10.5, 10.5, 29.0], "elements": "O O Si O Si Si Si O O O O Si O O O O O O O Si O Si O Si O Si Si O O Si O Si O O O O O Si O O Si O Si Si O O Si O O O O Si Si O O O Si O Si O O O O O O O O Si O Si Si O Hf O O Hf O Hf O O Hf O Hf O O O O O Hf Hf O O Hf O O O O Hf O O Hf O O O O O O O Hf Hf O O O O Hf O Hf O Hf Hf O O Hf Hf Hf O O Hf O O Hf O Hf O O O O Hf O Hf O O O O O O Yb O O O O O Yb Yb O Yb Yb O O Be O Yb Be", "tags": "0111000110110110100101010110110110111100010001011111101100011000100111012211111112222121122112112121121111221221212222211222112122222111221121211111111111111111111", "positions_angstrom": [[1.367, 3.552, 9.07], [10.107, 3.274, 10.896], [6.841, 4.928, 9.653], [6.446, 5.33, 13.386], [2.68, 0.043, 7.275], [1.785, 3.06, 7.574], [7.221, 2.867, 5.959], [6.408, 1.448, 13.515], [9.162, 0.304, 10.529], [1.906, 1.447, 7.507], [0.679, 7.111, 12.551], [4.107, 8.675, 12.268], [5.672, 4.278, 8.662], [6.78, 8.992, 14.356], [4.752, 10.14, 12.457], [3.459, 10.0, 8.621], [3.187, 3.485, 14.219], [0.466, 3.497, 6.648], [2.461, 7.602, 8.6], [1.472, 0.13, 19.223], [6.526, 1.433, 5.557], [7.918, 9.109, 13.278], [8.234, 2.994, 7.311], [7.617, 10.295, 10.523], [9.153, 5.465, 6.581], [5.461, 5.861, 12.252], [7.988, 1.562, 13.838], [6.089, 9.77, 6.791], [8.633, 2.81, 12.96], [5.503, 1.061, 12.226], [8.081, 5.749, 8.899], [0.232, 10.369, 10.515], [2.774, 8.657, 13.261], [5.876, 3.805, 6.171], [4.986, 7.388, 12.631], [0.686, 9.709, 11.925], [6.054, 5.881, 10.726], [1.091, 2.834, 10.508], [10.291, 7.312, 7.894], [7.688, 7.738, 7.369], [4.943, 3.433, 7.482], [0.508, 8.966, 14.469], [8.811, 6.591, 7.702], [9.366, 3.856, 6.428], [3.839, 0.305, 6.127], [3.64, 8.481, 10.744], [5.399, 0.698, 6.524], [2.109, 3.296, 11.685], [9.166, 5.319, 12.172], [2.127, 4.319, 16.824], [4.093, 4.935, 12.277], [9.788, 6.449, 13.136], [8.818, 3.814, 11.667], [5.242, 8.067, 8.581], [7.576, 3.825, 10.625], [10.114, 5.785, 14.583], [3.756, 8.474, 9.153], [8.5, 3.417, 5.039], [6.584, 8.789, 7.959], [4.427, 2.253, 12.098], [8.844, 7.761, 13.35], [1.533, 9.385, 6.978], [3.312, 3.668, 7.272], [7.314, 9.8, 9.008], [6.515, 0.934, 10.944], [0.505, 9.265, 9.371], [5.182, 1.82, 7.714], [1.122, 8.609, 13.01], [0.661, 2.36, 15.716], [3.453, 3.467, 12.592], [1.046, 8.33, 8.157], [1.115, 1.216, 10.34], [8.414, 9.627, 22.427], [4.916, 0.562, 23.954], [4.685, 3.988, 16.682], [6.804, 2.809, 19.811], [8.509, 1.551, 20.148], [2.729, 2.378, 16.077], [8.56, 9.291, 20.116], [10.424, 6.86, 18.067], [10.163, 7.778, 19.931], [10.161, 5.495, 22.145], [1.409, 4.376, 22.431], [3.164, 0.239, 22.142], [3.162, 5.486, 22.136], [6.615, 9.661, 18.366], [10.164, 0.244, 22.134], [6.513, 6.926, 18.13], [1.366, 5.32, 18.379], [6.663, 6.962, 23.527], [1.411, 0.561, 23.955], [1.936, 6.873, 15.607], [4.727, 0.234, 18.044], [1.409, 3.003, 23.905], [5.058, 1.405, 16.429], [7.258, 1.76, 18.007], [4.908, 3.004, 23.909], [8.341, 5.779, 17.967], [3.161, 2.96, 21.949], [8.699, 0.102, 13.561], [6.44, 2.923, 16.56], [8.41, 5.815, 23.961], [4.877, 6.888, 20.083], [1.42, 6.799, 20.131], [5.093, 1.567, 19.634], [1.787, 1.319, 20.251], [10.162, 8.218, 21.948], [6.662, 8.216, 21.944], [6.532, 8.134, 19.804], [10.163, 6.965, 23.533], [4.913, 5.813, 23.95], [8.491, 4.0, 20.382], [10.164, 2.968, 21.947], [8.829, 9.858, 16.755], [3.164, 6.96, 23.524], [3.163, 8.212, 21.94], [10.164, 1.711, 23.529], [6.664, 0.243, 22.137], [6.664, 1.709, 23.532], [0.009, 7.508, 16.038], [0.153, 0.505, 18.328], [8.414, 0.561, 23.955], [1.413, 9.626, 22.426], [3.163, 1.709, 23.533], [3.18, 7.944, 19.797], [4.902, 4.054, 20.201], [8.412, 8.256, 23.9], [3.259, 2.632, 19.863], [4.912, 8.254, 23.898], [8.415, 3.003, 23.902], [4.912, 4.371, 22.43], [6.664, 5.491, 22.139], [8.413, 4.378, 22.432], [2.383, 0.471, 15.576], [1.008, 8.97, 16.909], [8.425, 6.751, 19.783], [1.415, 8.255, 23.899], [4.914, 9.625, 22.426], [3.023, 1.871, 18.001], [8.468, 0.171, 18.531], [1.415, 5.814, 23.956], [3.082, 6.51, 18.205], [6.658, 2.964, 21.951], [7.459, 4.564, 15.756], [1.807, 4.112, 19.89], [5.406, 6.438, 15.599], [6.58, 8.286, 16.312], [1.114, 9.348, 20.231], [7.483, 9.167, 11.688], [2.852, 9.857, 18.641], [9.881, 4.487, 17.538], [4.608, 9.08, 16.815], [4.993, 5.449, 18.466], [3.498, 5.418, 15.475], [4.86, 9.341, 20.26], [0.153, 0.259, 16.0], [2.806, 8.915, 15.772], [6.847, 4.218, 18.285], [8.173, 2.057, 15.369], [6.5, 5.526, 14.915], [8.505, 7.058, 16.424], [9.637, 3.848, 15.542], [9.358, 2.723, 20.591]]}, "structure_after_r2SCAN": {"cell_angstrom": [10.5, 10.5, 29.0], "elements": "O O Si O Si Si Si O O O O Si O O O O O O O Si O Si O Si O Si Si O O Si O Si O O O O O Si O O Si O Si Si O O Si O O O O Si Si O O O Si O Si O O O O O O O O Si O Si Si O Hf O O Hf O Hf O O Hf O Hf O O O O O Hf Hf O O Hf O O O O Hf O O Hf O O O O O O O Hf Hf O O O O Hf O Hf O Hf Hf O O Hf Hf Hf O O Hf O O Hf O Hf O O O O Hf O Hf O O O O O O Yb O O O O O Yb Yb O Yb Yb O O Be O Yb Be", "tags": "0111000110110110100101010110110110111100010001011111101100011000100111012211111112222121122112112121121111221221212222211222112122222111221121211111111111111111111", "positions_angstrom": [[1.367, 3.552, 9.07], [10.09, 3.196, 10.857], [6.844, 4.921, 9.634], [6.523, 5.262, 13.257], [2.68, 0.043, 7.275], [1.785, 3.06, 7.574], [7.221, 2.867, 5.959], [6.398, 1.471, 13.488], [9.186, 0.3, 10.517], [1.906, 1.447, 7.507], [0.667, 7.082, 12.397], [4.123, 8.65, 12.259], [5.672, 4.278, 8.662], [6.763, 8.926, 14.227], [4.752, 10.125, 12.442], [3.459, 10.0, 8.621], [3.218, 3.358, 14.095], [0.466, 3.497, 6.648], [2.461, 7.602, 8.6], [1.446, -0.121, 18.95], [6.526, 1.433, 5.557], [7.917, 9.024, 13.172], [8.234, 2.994, 7.311], [7.654, 10.266, 10.507], [9.153, 5.465, 6.581], [5.483, 5.844, 12.204], [8.001, 1.491, 13.735], [6.089, 9.77, 6.791], [8.634, 2.79, 12.912], [5.505, 1.04, 12.192], [8.081, 5.749, 8.899], [0.254, 10.371, 10.507], [2.775, 8.58, 13.219], [5.876, 3.805, 6.171], [5.014, 7.363, 12.59], [0.732, 9.713, 11.903], [6.058, 5.891, 10.676], [1.088, 2.811, 10.485], [10.291, 7.312, 7.894], [7.688, 7.738, 7.369], [4.943, 3.433, 7.482], [0.475, 8.87, 14.373], [8.811, 6.591, 7.702], [9.366, 3.856, 6.428], [3.839, 0.305, 6.127], [3.646, 8.478, 10.736], [5.399, 0.698, 6.524], [2.108, 3.307, 11.633], [9.155, 5.304, 11.98], [2.1, 4.1, 16.61], [4.113, 4.913, 12.239], [9.79, 6.386, 12.982], [8.798, 3.771, 11.588], [5.242, 8.067, 8.581], [7.548, 3.768, 10.562], [10.106, 5.657, 14.394], [3.756, 8.474, 9.153], [8.5, 3.417, 5.039], [6.584, 8.789, 7.959], [4.447, 2.23, 11.96], [8.852, 7.687, 13.275], [1.533, 9.385, 6.978], [3.312, 3.668, 7.272], [7.314, 9.8, 9.008], [6.567, 0.898, 10.96], [0.505, 9.265, 9.371], [5.182, 1.82, 7.714], [1.137, 8.552, 12.931], [0.68, 2.191, 15.437], [3.48, 3.432, 12.488], [1.046, 8.33, 8.157], [1.151, 1.201, 10.306], [8.396, 9.321, 22.145], [4.898, 0.256, 23.672], [4.681, 3.798, 16.465], [6.77, 2.526, 19.567], [8.47, 1.272, 19.893], [2.743, 2.191, 15.864], [8.559, 9.024, 19.855], [10.371, 6.589, 17.818], [10.143, 7.532, 19.652], [10.143, 5.189, 21.864], [1.391, 4.069, 22.149], [3.146, -0.067, 21.861], [3.144, 5.18, 21.854], [6.614, 9.401, 18.158], [10.146, -0.062, 21.853], [6.502, 6.665, 17.911], [1.331, 5.09, 18.144], [6.646, 6.656, 23.246], [1.394, 0.255, 23.674], [1.853, 6.731, 15.444], [4.734, 0.061, 17.795], [1.391, 2.697, 23.623], [5.022, 1.233, 16.184], [7.143, 1.463, 17.776], [4.89, 2.698, 23.627], [8.314, 5.52, 17.72], [3.143, 2.654, 21.667], [8.676, 0.035, 13.399], [6.42, 2.725, 16.351], [8.393, 5.508, 23.68], [4.846, 6.632, 19.835], [1.411, 6.555, 19.828], [5.055, 1.306, 19.435], [1.805, 1.046, 19.992], [10.144, 7.911, 21.666], [6.644, 7.91, 21.662], [6.517, 7.863, 19.554], [10.145, 6.659, 23.251], [4.895, 5.507, 23.668], [8.469, 3.714, 20.118], [10.146, 2.662, 21.666], [8.81, 9.608, 16.53], [3.146, 6.653, 23.242], [3.145, 7.906, 21.658], [10.146, 1.405, 23.247], [6.646, -0.063, 21.855], [6.646, 1.403, 23.251], [-0.074, 7.377, 15.872], [0.113, 0.341, 18.108], [8.396, 0.255, 23.673], [1.395, 9.32, 22.144], [3.145, 1.403, 23.251], [3.181, 7.686, 19.529], [4.885, 3.788, 19.953], [8.394, 7.95, 23.619], [3.23, 2.389, 19.614], [4.894, 7.948, 23.616], [8.397, 2.697, 23.621], [4.894, 4.065, 22.148], [6.646, 5.184, 21.857], [8.395, 4.072, 22.151], [2.348, 0.274, 15.466], [0.899, 8.782, 16.832], [8.413, 6.499, 19.53], [1.397, 7.949, 23.617], [4.896, 9.319, 22.145], [3.043, 1.665, 17.766], [8.419, -0.076, 18.301], [1.397, 5.508, 23.675], [3.086, 6.272, 17.907], [6.64, 2.658, 21.67], [7.459, 4.391, 15.61], [1.785, 3.868, 19.639], [5.391, 6.262, 15.44], [6.582, 8.095, 16.14], [1.11, 9.086, 19.949], [7.51, 9.058, 11.58], [2.84, 9.635, 18.332], [9.868, 4.242, 17.327], [4.638, 8.9, 16.626], [4.991, 5.196, 18.243], [3.451, 5.296, 15.358], [4.829, 9.065, 19.996], [0.126, 0.125, 15.822], [2.742, 8.735, 15.784], [6.829, 3.945, 18.069], [8.251, 1.9, 15.277], [6.512, 5.371, 14.793], [8.456, 6.84, 16.212], [9.682, 3.682, 15.316], [9.338, 2.438, 20.315]]}, "run_times": ["melt and quench of 2 cells with the learned potential PET-MAD, 64 runs (163 atoms): 3,358 to 9,322 s each on 4 vCPUs (AMD EPYC).", "r²SCAN relaxation in VASP, 128 runs (163 atoms): 1,114 to 22,033 s each on 16 vCPUs (AMD EPYC, Intel Xeon).", "HSE06 single point in VASP, 4 runs (163 atoms): 1,211 to 2,397 s each on 16 vCPUs (AMD EPYC, Intel Xeon)."]}